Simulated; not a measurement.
{"formula": "NaZnVO4", "space_group": "I-4", "property": "spin–orbit splittings at the band edges", "method": {"name": "r²SCAN with spin–orbit coupling", "program": "dft", "known_error": "In our tests on 11 semiconductors with no atom heavier than tellurium, r²SCAN's split-off energies were typically 5% under the measured ones (in Carrier and Wei, arXiv:cond-mat/0403409), while its gaps are usually too narrow, and its spin splittings have had only one test against measurement (Sakano et al., arXiv:1205.3005)."}, "notes": ["The bands, and so the gap, were made self-consistent with spin–orbit coupling, with no atom moved.", "Coordinates of k are in the reciprocal axes of the conventional cell.", "The remaining notes are on the crystal's structure and ground state.", "In a chromate or an alkali metal's vanadate, the gap in r²SCAN can be too wide, as four were by 15 to 23% in our tests."], "caution": "The crystal's structure or ground state is in some doubt; see the notes after the results.", "values": {"r²SCAN_gap_without_the_coupling_eV": 3.56, "r²SCAN_gap_with_the_coupling_eV": 3.56, "valence_top_at": "zone-boundary point k = (0.5, 0.5, 0)", "conduction_bottom_at": "zone-boundary point k = (0, 0, 1)", "valence_spin_splitting_meV": 0, "valence_spin_splitting_coefficient_α_eV_Å": "under 0.05", "conduction_spin_splitting_meV": 0, "conduction_spin_splitting_coefficient_α_eV_Å": "under 0.05"}, "structure": {"cell": {"a": 5.162, "c": 7.99}, "sites": [["Na", "2a", 0, 0, 0], ["Zn", "2b", 0, 0, 0.5], ["V", "2c", 0, 0.5, 0.25], ["O", "8g", 0.1579, 0.278, 0.372]], "relaxed_in": "r²SCAN", "starting_structure": "a calculated one from the Alexandria database"}, "ground_state": {"method": "r²SCAN", "program": "dft", "energy_above_hull_meV_per_atom": 20, "magnetic_order": "none"}, "notes_on_the_results": {"notes": ["Without the coupling, neither edge is a threefold level that lies clear of the other bands, so no split-off energy is given.", "Spins at the valence edge: the band's two branches lie within 1 meV of each other. Near the zone-boundary point k = (0.5, 0.5, 0) they have no splitting that is linear in k, or one with a coefficient under 0.05 eV Å. The fit gives about 0.019, which is too small to be resolved here.", "Spins at the conduction edge: the band's two branches lie within 1 meV of each other. Near the zone-boundary point k = (0, 0, 1) they have no splitting that is linear in k, or one with a coefficient under 0.05 eV Å. The fit gives about 0.009, which is too small to be resolved here.", "The remaining notes are on the crystal's structure and ground state.", "Another structure of this formula, one from the Materials Project in space group P6_3, lies 15 meV per atom below the crystal."]}, "run_times": {"this_property": ["r²SCAN+SOC single point with band energies (7 atoms, 5×5×5 k-mesh, with a search for the band edges over many further k-points): 8 s on 16 vCPUs (Intel Xeon)."]}}